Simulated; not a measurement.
{"property": "hyperfine couplings of a paramagnetic defect, as ESR and ENDOR would see them", "host": "rutile GeO₂", "formula": "GeO2", "defect": "Pd on a site of Ge", "symbol": "Pd_Ge", "charge": -1, "spin_S": "1/2", "method": "Every coupling is calculated by DFT, and not measured, in the plane-wave PAW program VASP 6.6.1 (a patched build), with the tensors as in Szász, Hornos, Marsman and Gali (Phys. Rev. B 88, 075202). Each is under its method's name: the screened hybrid HSE06; DD-PBE0, an unscreened hybrid with a share of 1/ε∞ = 0.249 of exact exchange (with ε∞ from r²SCAN in our DFT code); the meta-GGA r²SCAN; or the GGA PBEsol. With less exact exchange a trapped carrier tends to spread further. The cell has 144 sites, on r²SCAN's lattice from our DFT code, with one mean-value k-point, a cutoff of 400 eV and the PAW files Ge_d_GW, O and Pd_sv_GW. The starting structure and the spin came from an earlier search over sites, shapes and spins, in r²SCAN and HSE06 in our DFT code. HSE06 relaxed it at that spin, aiming at forces under 0.05 eV/Å. Each method was then made self-consistent at that one structure and spin, from HSE06's orbitals. To show the one k-point's error, which is probably smaller in the hybrids, PBEsol was also run on a 2×2×2 Monkhorst–Pack mesh. The contact term includes VASP's perturbative term for the core's polarisation at O and Pd, which VASP finds with a GGA's potential in every method. It leaves out the frozen core's polarisation at Ge. No quadrupole coupling is given for Pd, as the field gradient there depends too much on the PAW file or on spin–orbit coupling. The calculation is scalar-relativistic, with no spin–orbit coupling, and so has no g shift and no orbital term. It has no vibrations either. Nuclear spins, moments and abundances are from EasySpin's table, after Stone (IAEA INDC(NDS)-0658 and 0650).", "lab_check": "For transition-metal guests' own nuclei, the method missed its check against 28 measured couplings: HSE06's median error in a coupling's size was 39%, with 8 within 30%. DD-PBE0's was 39%, r²SCAN's 51% and PBEsol's 48%. Even the 16 d³ and d⁵ ions of V to Fe, which have little orbital moment, were all too small in size in HSE06, by 30 to 57%. The 5 d⁷ and d⁸ ions of Co, Ni and Cu, whose orbital term is left out, were all too large, by 15 to 216%. For nuclei other than transition-metal guests' own, the method passed its check against 73 measured couplings of 45 centres: HSE06's median error in a coupling's size was 7%, with 65 within 30%. DD-PBE0's was 7%, r²SCAN's 10% and PBEsol's 19%. HSE06's median error in 16 measured quadrupole couplings' sizes was 8%, and 58 of 71 centres had the point group of their source's model. Signs weren't checked, and many of the measured values were read from abstracts or from others' tables. Another 8 measured centres have no finished calculation.", "known_error": "In tests in HSE06 on a few centres, the largest coupling of the atom with the most spin changed by up to 7% in a cell twice as large (5 centres, in SiC, AlN, Si₃N₄ and HfO₂), by up to 3% with a higher cutoff and finer grids (9 centres), and by under 1% when relaxed further (10). In the first two of those tests, weaker couplings changed by up to 11% and 6%. All of those were at the Γ point. For five more centres in smaller cells of InGaZnO₄, In₂O₃ and ZnO, three of them at a mean-value point, the higher cutoff and finer grids changed none by over 4%. In narrower gaps the spin reaches further, and the errors are larger: for Se⁺ in Si, in PBEsol, 512 sites on a mesh changed the nearest Si's coupling by about 20%, and a weaker one by over a factor of two. Each PAW file was tested on a few small radicals or free ions, against all-electron X2C in PySCF in the same functional, with the coupling's operator by our own code. Each isotope below has VASP's error in a for the worst test with s-like spin, and for the worst with pure p or d spin, whose a comes from polarisation alone, where there was such a test. Those errors are percentages of the all-electron HSE06 value, and a positive one lies on the side away from zero. With p or d spin, much of r²SCAN's and PBEsol's difference from HSE06 in a is this error in the core's treatment, so b and the atoms' spins compare the functionals more fairly. The field gradients weren't tested in that way. Quadrupole couplings of B, Zn, Ga, Ge and In may be somewhat off. Searching 47 defects again, with three times the random moves, found a state that was over 0.1 eV lower at 5 of their 154 stable charges (3%), all in oxides.", "definitions": "Couplings are for H = S·A·I, with the state's whole spin S, and include the sign of the isotope's magnetic moment. The isotropic part a is the contact term. The axial part b is half of the dipolar principal value of largest size, so an axial tensor has a + 2b along its axis and a − b across it. At g = 2, 28.0 MHz splits a line by 1 mT. Vzz is the electric field gradient's principal value of largest size, and η is |Vxx − Vyy|/|Vzz|. In the methods other than HSE06, b and Vzz are from the principal values whose axes lie nearest to HSE06's. An atom's spin is the net spin, in electrons, of all the space that is nearer to it than to any other atom, so a vacancy's is shared among its neighbours. The parts by angular momentum are those within its PAW sphere, which misses much of a diffuse orbital and can take in some of a neighbour's. Places are in Å from the defect's middle. They and the axes are in the Cartesian frame of the primitive cell below. A small v is a vacancy.", "notes": ["Spin lies in the d shell of Pd. Except in high-spin d⁵ and octahedral d³, the missing orbital term can change its couplings by up to a factor of three, or even their sign."], "structure_in_HSE06": {"in_words": "One Pd lies on a 6-fold site of Ge, with 6 O at 1.97 to 2.08 Å.", "atoms_as_element_x_y_z_spin": ["Pd 0.00 0.00 0.00 0.66", "O 0.88 0.88 -1.53 0.02", "O -0.88 -0.88 1.53 0.02", "O -0.89 -0.89 -1.54 0.02", "O 0.89 0.89 1.54 0.02", "O -1.47 1.47 0.00 0.10", "O 1.47 -1.47 0.00 0.10"]}, "spin_on_all_atoms_by_element": {"HSE06": {"Ge": 0.02, "O": 0.31, "Pd": 0.66}, "DD-PBE0": {"Ge": 0.02, "O": 0.31, "Pd": 0.67}, "r²SCAN": {"Ge": 0.03, "O": 0.32, "Pd": 0.66}, "PBEsol": {"Ge": 0.04, "O": 0.37, "Pd": 0.6}, "PBEsol on the mesh": {"Ge": 0.05, "O": 0.37, "Pd": 0.58}}, "isotopes": {"¹⁰⁵Pd": {"I": "5/2", "γ/2π_MHz/T": -1.959, "Q_barn": 0.66, "natural_abundance_percent": 22.33, "tests_on_radicals": {"with pure d spin": {"all_electron_a_in_HSE06_MHz": 134, "VASP's_error_percent": {"HSE06": 2, "r²SCAN": 11, "PBEsol": 0}}}}, "¹⁷O": {"I": "5/2", "γ/2π_MHz/T": -5.774, "Q_barn": -0.0256, "natural_abundance_percent": 0.038, "tests_on_radicals": {"with s-like spin": {"all_electron_a_in_HSE06_MHz": -275, "VASP's_error_percent": {"HSE06": 3, "r²SCAN": 15, "PBEsol": 6}}, "with pure p spin": {"all_electron_a_in_HSE06_MHz": -58.8, "VASP's_error_percent": {"HSE06": 5, "r²SCAN": 69, "PBEsol": 19}}, "VASP's_error_in_b_in_HSE06_percent": 2}}, "⁷³Ge": {"I": "9/2", "γ/2π_MHz/T": -1.49, "Q_barn": -0.19, "natural_abundance_percent": 7.73, "tests_on_radicals": {"with s-like spin": {"all_electron_a_in_HSE06_MHz": -209, "VASP's_error_percent": {"HSE06": -3, "r²SCAN": -4, "PBEsol": 0}}, "with pure p spin": {"all_electron_a_in_HSE06_MHz": -60.2, "VASP's_error_percent": {"HSE06": -12, "r²SCAN": -18, "PBEsol": 1}}, "VASP's_error_in_b_in_HSE06_percent": -1}}}, "about_the_shells": "No symmetry was imposed on the runs. The approximate point group has those of the crystal's operations that keep the nearby atoms within 0.07 Å (0.2 Å in a flexible network, if its bonds match), and the main spins and their couplings within 15%, in HSE06 or on a mesh if one was run. Spins and tensors are averaged over it, since the supercell and its k-point often have less symmetry than the defect. Where they split like nuclei by more than that, the group found is too low. A shell is the nuclei of one element that lie about as far from the defect's middle and whose principal values match within about 5% of the largest, by symmetry or by chance. Its values are their mean, and its place, neighbours and axis are those of one of them. Only the defect's own atoms, those with the most spin and the most strongly coupled are given, and none that lies nearly as close to the defect's image in the next cell. The values are for one frozen structure, whose spin can be gathered on fewer atoms than ESR finds. A real centre that hops or tunnels between like distortions shows their average, and one on another of the host's sites may differ. This centre's point group is instead that of a tighter relaxation in our DFT code. Its atoms' places here fit that group too, but its main spins or their tensors depart from it by over 15%, so their means are rougher than usual.", "approximate_point_group": "D2h", "shells": [{"nucleus": "¹⁰⁵Pd", "count": 1, "role": "the defect's own and the one with the most spin in HSE06", "place_Å": "0.00 0.00 0.00", "neighbours": "6 O at 1.97 to 2.08 Å", "spin_on_each_atom": {"HSE06": 0.664, "DD-PBE0": 0.665, "r²SCAN": 0.655, "PBEsol": 0.596, "PBEsol on the mesh": 0.578}, "spin_in_its_sphere_in_HSE06": {"p": -0.003, "d": 0.67}, "isotropic_a_MHz": {"HSE06": 82.5, "DD-PBE0": 84.2, "r²SCAN": 97.7, "PBEsol": 42.8, "PBEsol on the mesh": 38.4}, "core's_part_of_a_in_HSE06_MHz": 26.2, "axial_b_MHz": {"HSE06": -41.7, "DD-PBE0": -41.8, "r²SCAN": -38.6, "PBEsol": -38.4, "PBEsol on the mesh": -37.1}, "principal_values_in_HSE06_MHz": [135, 113, -0.98], "axis_of_b_in_HSE06": "0.71 -0.71 0.00"}, {"nucleus": "¹⁷O", "count": 2, "place_Å": "-1.47 1.47 0.00", "from_the_nearest_atom_with_the_most_spin_Å": 2.08, "neighbours": "2 Ge at 1.80 Å and 1 Pd at 2.08 Å", "spin_on_each_atom": {"HSE06": 0.103, "DD-PBE0": 0.103, "r²SCAN": 0.106, "PBEsol": 0.111, "PBEsol on the mesh": 0.106}, "spin_in_its_sphere_in_HSE06": {"s": 0.016, "p": 0.08}, "isotropic_a_MHz": {"HSE06": -141, "DD-PBE0": -140, "r²SCAN": -145, "PBEsol": -143, "PBEsol on the mesh": -148}, "core's_part_of_a_in_HSE06_MHz": 11.6, "axial_b_MHz": {"HSE06": -16.5, "DD-PBE0": -16.5, "r²SCAN": -16.7, "PBEsol": -16.5, "PBEsol on the mesh": -15.4}, "principal_values_in_HSE06_MHz": [-173, -124, -124], "axis_of_b_in_HSE06": "0.71 -0.71 0.00", "quadrupole_coupling_eQVzz/h_MHz": {"HSE06": 7.61, "DD-PBE0": 7.6, "r²SCAN": 7.48, "PBEsol": 7.59, "PBEsol on the mesh": 7.64}, "η_in_HSE06": 0.47}, {"nucleus": "¹⁷O", "count": 4, "place_Å": "-0.89 -0.89 -1.54", "from_the_nearest_atom_with_the_most_spin_Å": 1.99, "neighbours": "2 Ge at 1.84 to 1.86 Å and 1 Pd at 1.99 Å", "spin_on_each_atom": {"HSE06": 0.019, "DD-PBE0": 0.019, "r²SCAN": 0.017, "PBEsol": 0.022, "PBEsol on the mesh": 0.022}, "spin_in_its_sphere_in_HSE06": {"s": 0.003, "p": 0.015}, "isotropic_a_MHz": {"HSE06": -23.4, "DD-PBE0": -23.4, "r²SCAN": -25.5, "PBEsol": -25.0, "PBEsol on the mesh": -21.2}, "core's_part_of_a_in_HSE06_MHz": 2.29, "axial_b_MHz": {"HSE06": -3.94, "DD-PBE0": -3.93, "r²SCAN": -3.59, "PBEsol": -4.08, "PBEsol on the mesh": -4.14}, "principal_values_in_HSE06_MHz": [-31.3, -19.5, -19.4], "axis_of_b_in_HSE06": "0.40 0.40 0.83", "quadrupole_coupling_eQVzz/h_MHz": {"HSE06": 8.94, "DD-PBE0": 8.92, "r²SCAN": 8.78, "PBEsol": 8.81, "PBEsol on the mesh": 8.85}, "η_in_HSE06": 0.19}, {"nucleus": "¹⁷O", "count": 2, "place_Å": "-3.11 3.11 0.00", "from_the_nearest_atom_with_the_most_spin_Å": 4.4, "neighbours": "3 Ge at 1.84 to 1.90 Å", "spin_on_each_atom": {"HSE06": 0.012, "DD-PBE0": 0.011, "r²SCAN": 0.013, "PBEsol": 0.016, "PBEsol on the mesh": 0.015}, "spin_in_its_sphere_in_HSE06": {"s": 0.002, "p": 0.008}, "isotropic_a_MHz": {"HSE06": -19.1, "DD-PBE0": -19.1, "r²SCAN": -22.9, "PBEsol": -26.5, "PBEsol on the mesh": -30.9}, "core's_part_of_a_in_HSE06_MHz": 1.07, "axial_b_MHz": {"HSE06": -1.89, "DD-PBE0": -1.88, "r²SCAN": -2.12, "PBEsol": -2.36, "PBEsol on the mesh": -2.03}, "principal_values_in_HSE06_MHz": [-22.9, -17.3, -17.2], "axis_of_b_in_HSE06": "0.71 -0.71 0.00", "quadrupole_coupling_eQVzz/h_MHz": {"HSE06": 7.57, "DD-PBE0": 7.56, "r²SCAN": 7.41, "PBEsol": 7.41, "PBEsol on the mesh": 7.41}, "η_in_HSE06": 0.07}, {"nucleus": "⁷³Ge", "count": 4, "place_Å": "-2.23 2.23 -1.43", "from_the_nearest_atom_with_the_most_spin_Å": 3.47, "neighbours": "6 O at 1.80 to 1.92 Å", "spin_on_each_atom": {"HSE06": 0.003, "DD-PBE0": 0.003, "r²SCAN": 0.004, "PBEsol": 0.005, "PBEsol on the mesh": 0.006}, "spin_in_its_sphere_in_HSE06": {"s": 0.002, "p": 0.002, "d": 0.001}, "isotropic_a_MHz": {"HSE06": -6.93, "DD-PBE0": -6.91, "r²SCAN": -10.5, "PBEsol": -14.4, "PBEsol on the mesh": -18.9}, "axial_b_MHz": {"HSE06": -0.38, "DD-PBE0": -0.38, "r²SCAN": -0.39, "PBEsol": -0.44, "PBEsol on the mesh": -0.42}, "principal_values_in_HSE06_MHz": [-7.68, -6.56, -6.54], "axis_of_b_in_HSE06": "0.24 -0.24 0.94", "quadrupole_coupling_eQVzz/h_MHz": {"HSE06": 36.6, "DD-PBE0": 36.6, "r²SCAN": 34.4, "PBEsol": 33.2, "PBEsol on the mesh": 32.8}, "η_in_HSE06": 0.4}, {"nucleus": "⁷³Ge", "count": 4, "place_Å": "2.20 2.20 -1.44", "from_the_nearest_atom_with_the_most_spin_Å": 3.42, "neighbours": "6 O at 1.87 to 1.92 Å", "spin_on_each_atom": {"HSE06": 0.001, "DD-PBE0": 0.001, "r²SCAN": 0.001, "PBEsol": 0.002, "PBEsol on the mesh": 0.001}, "isotropic_a_MHz": {"HSE06": -1.82, "DD-PBE0": -1.81, "r²SCAN": -2.98, "PBEsol": -4.44, "PBEsol on the mesh": -2.52}, "axial_b_MHz": {"HSE06": -0.1, "DD-PBE0": -0.1, "r²SCAN": -0.09, "PBEsol": -0.1, "PBEsol on the mesh": -0.1}, "principal_values_in_HSE06_MHz": [-2.02, -1.76, -1.7], "axis_of_b_in_HSE06": "0.71 0.71 0.07", "quadrupole_coupling_eQVzz/h_MHz": {"HSE06": 12.8, "DD-PBE0": 12.8, "r²SCAN": 11.8, "PBEsol": 11.6, "PBEsol on the mesh": 11.5}, "η_in_HSE06": 0.09}, {"nucleus": "⁷³Ge", "count": 2, "place_Å": "0.00 0.00 -2.89", "from_the_nearest_atom_with_the_most_spin_Å": 2.89, "neighbours": "6 O at 1.84 to 1.93 Å", "spin_on_each_atom": {"HSE06": 0.0, "DD-PBE0": 0.0, "r²SCAN": 0.0, "PBEsol": 0.0, "PBEsol on the mesh": 0.0}, "isotropic_a_MHz": {"HSE06": 0.95, "DD-PBE0": 0.94, "r²SCAN": 0.72, "PBEsol": -0.26, "PBEsol on the mesh": 0.8}, "axial_b_MHz": {"HSE06": -0.09, "DD-PBE0": -0.09, "r²SCAN": -0.09, "PBEsol": -0.08, "PBEsol on the mesh": -0.08}, "principal_values_in_HSE06_MHz": [1.04, 1.03, 0.78], "axis_of_b_in_HSE06": "0.00 0.00 1.00", "quadrupole_coupling_eQVzz/h_MHz": {"HSE06": -25.8, "DD-PBE0": -25.8, "r²SCAN": -23.8, "PBEsol": -22.6, "PBEsol on the mesh": -22.8}, "η_in_HSE06": 0.52}, {"nucleus": "⁷³Ge", "count": 2, "place_Å": "0.00 0.00 5.75", "from_the_nearest_atom_with_the_most_spin_Å": 5.75, "neighbours": "6 O at 1.87 to 1.91 Å", "spin_on_each_atom": {"HSE06": 0.0, "DD-PBE0": 0.0, "r²SCAN": 0.0, "PBEsol": 0.0, "PBEsol on the mesh": 0.0}, "isotropic_a_MHz": {"HSE06": -0.5, "DD-PBE0": -0.49, "r²SCAN": -0.83, "PBEsol": -1.39, "PBEsol on the mesh": -0.95}, "axial_b_MHz": {"HSE06": -0.01, "DD-PBE0": -0.01, "r²SCAN": -0.01, "PBEsol": -0.01, "PBEsol on the mesh": -0.01}, "principal_values_in_HSE06_MHz": [-0.52, -0.48, -0.48], "quadrupole_coupling_eQVzz/h_MHz": {"HSE06": 18.4, "DD-PBE0": 18.4, "r²SCAN": 17.0, "PBEsol": 16.6, "PBEsol on the mesh": 16.8}, "η_in_HSE06": 0.88}], "agreement_between_methods": {"about": "Each is against HSE06. The overlap is 1 − Σ|s − s′|/Σ(|s| + |s′|) over all atoms, and is 1 where their spins are the same. The counts and the mean are over the shells above that have a principal value of 5 MHz or more in HSE06, and the mean is of the changes' sizes, in the principal value whose axis lies nearest to that of HSE06's largest. DD-PBE0 has nearly HSE06's share of exact exchange in this host, so their agreement is little test.", "DD-PBE0": {"overlap_of_the_atoms'_spins": 1.0, "shells_with_the_same_sign_of_a": "5 of 5", "same_strongest_shell": true, "mean_change_in_the_largest_principal_value_percent": 0}, "r²SCAN": {"overlap_of_the_atoms'_spins": 0.98, "shells_with_the_same_sign_of_a": "5 of 5", "same_strongest_shell": true, "mean_change_in_the_largest_principal_value_percent": 16}, "PBEsol": {"overlap_of_the_atoms'_spins": 0.93, "shells_with_the_same_sign_of_a": "5 of 5", "same_strongest_shell": true, "mean_change_in_the_largest_principal_value_percent": 35}}, "host_crystal": {"space_group": "P4_2/mnm", "primitive_cell_Å": ["0.0000 0.0000 2.8701", "4.4116 0.0000 0.0000", "0.0000 4.4116 0.0000"], "supercell_matrix": [[3, 0, 2], [-3, 2, 0], [-3, 0, 2]], "nearest_image_Å": 12.3}, "run_times": ["a rough start in PBEsol or PBEsol+U, an HSE06 relaxation, and the couplings in HSE06 and then in the three other methods, and in PBEsol on a mesh, in VASP (144 atoms): 22,947 s on 16 vCPUs (AMD EPYC)."]}